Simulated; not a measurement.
{"formula": "CsCuZnTe2", "space_group": "Cmme", "property": "spin–orbit splittings at the band edges", "method": {"name": "r²SCAN with spin–orbit coupling", "program": "dft", "known_error": "In our tests on 11 semiconductors with no atom heavier than tellurium, r²SCAN's split-off energies were typically 5% under the measured ones (in Carrier and Wei, arXiv:cond-mat/0403409), while its gaps are usually too narrow, and its spin splittings have had only one test against measurement (Sakano et al., arXiv:1205.3005)."}, "notes": ["The bands, and so the gap, were made self-consistent with spin–orbit coupling, with no atom moved.", "The crystal has an inversion, which with time reversal keeps every level twofold, so no band's spins are split.", "Coordinates of k are in the reciprocal axes of the conventional cell.", "The remaining notes are on the crystal's structure and ground state.", "r²SCAN+rVV10 puts Cu's and Ag's filled d levels too high, so such a compound's gap is typically 0.6 to 1.1 eV too narrow, and can close.", "With spin–orbit coupling a gap in r²SCAN+rVV10 is usually too narrow, so it needn't be nearer the real one than the gap without."], "structure": {"cell": {"a": 6.516, "b": 14.808, "c": 6.698}, "sites": [["Cs", "4g", 0, 0.25, 0.2341], ["Cu", "4c", 0, 0, 0], ["Zn", "4b", 0.25, 0, 0.5], ["Te", "8m", 0, 0.1042, 0.7198]], "relaxed_in": "r²SCAN+rVV10", "starting_structure": "a calculated one from the Alexandria database"}, "values": {"r²SCAN_gap_without_the_coupling_eV": 1.76, "r²SCAN_gap_with_the_coupling_eV": 1.64, "valence_top_at": "zone-boundary point k = (0, 0, 0.5)", "conduction_bottom_at": "Γ", "valence_spin_splitting_meV": 0, "valence_spin_splitting_coefficient_α_eV_Å": 0, "conduction_spin_splitting_meV": 0, "conduction_spin_splitting_coefficient_α_eV_Å": 0}, "ground_state": {"method": "r²SCAN+rVV10", "program": "dft", "energy_above_hull_meV_per_atom": 78, "magnetic_order": "none"}, "notes_on_the_results": {"notes": ["Without the coupling, neither edge is a threefold level that lies clear of the other bands, so no split-off energy is given."]}, "run_times": {"this_property": ["r²SCAN single point, 2 runs (10 atoms): 13 s (36 k-points) and 27 s (144 k-points) on 4 vCPUs (Intel Xeon).", "r²SCAN single point with band energies, 2 runs (10 atoms, 36 k-points): 24 s (bands at 28 k-points) and 35 s (bands at 63 k-points) on 4 vCPUs (Intel Xeon).", "r²SCAN+SOC single point with band energies (10 atoms, 36 k-points, with a search for the band edges over many further k-points): 25 s on 16 vCPUs (Intel Xeon).", "Together these used 13 vCPU-minutes."]}}